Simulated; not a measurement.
{"formula": "Ba2La(CO3)3F", "space_group": "P2_1/m", "property": "quasiparticle band gap", "method": {"name": "G₀W₀ from r²SCAN with the DFT code's correction for the incomplete basis and the self-energy's off-diagonal terms, without phonons or spin–orbit coupling, but for the values that name the coupling", "program": "The DFT code, with the basis correction and the off-diagonal terms from", "known_error": "In our tests on 3 compounds of La or Th, G₀W₀ from r²SCAN with the basis correction and the off-diagonal terms missed 3 measured band gaps by 0.4 eV on average (by 7% in the median) and by 0.6 at worst, and was always too wide. Spin–orbit coupling was included in those tests."}, "notes": ["The quasiparticles' weights and the gaps between the same states are interpolated between the mesh's points, where other states can leak into them, and so are only rough.", "For the gap with spin–orbit coupling, each band edge is moved as the coupling moves it in r²SCAN.", "G₀W₀'s conduction bottom may be another state than r²SCAN's. So any part of the coupling's effect that comes from lowering that bottom, and not from raising the valence top, may not apply.", "Excitons absorb light below this gap: by some tens of meV in a covalent semiconductor, by up to several tenths of an eV in an oxide, and by 1 to 4 eV where molecular ions or separate groups, such as NO₂⁻ or VO₄³⁻, hold them.", "Coordinates of k are in the reciprocal axes of the conventional cell."], "values": {"band_gap_eV": 7.95, "gap_type": "indirect", "valence_top_at": "zone-boundary point k = (0.5, 0, −0.5)", "conduction_bottom_at": "zone-boundary point k = (0, 0, 0.5)", "least_direct_gap_eV": 8.16, "least_direct_gap_at": "near k = (0.2, 0, −0.5)", "numerical_error_eV": 0.28, "quasiparticle_weight_at_valence_top": 0.79, "quasiparticle_weight_at_conduction_bottom": 0.84, "gap_between_the_same_states_in_r²SCAN_eV": 5.36, "gap_between_the_same_states_with_bare_exchange_eV": 16.2, "band_gap_with_spin_orbit_eV": 7.91, "least_direct_gap_with_spin_orbit_eV": 8.11}, "structure": {"cell": {"a": 6.656, "b": 5.118, "c": 13.144, "beta": 102.64}, "sites": [["Ba", "2e", 0.2152, 0.25, 0.4251], ["Ba", "2e", 0.2742, 0.25, 0.0835], ["La", "2e", 0.2262, 0.25, 0.7384], ["C", "2e", 0.6681, 0.25, 0.372], ["C", "2e", 0.7459, 0.25, 0.0718], ["C", "2e", 0.7856, 0.25, 0.7734], ["O", "2e", 0.611, 0.25, 0.799], ["O", "2e", 0.8083, 0.25, 0.3171], ["O", "2e", 0.8664, 0.25, 0.0086], ["O", "4f", 0.1221, 0.5338, 0.2375], ["O", "4f", 0.3215, 0.5322, 0.8989], ["O", "4f", 0.4016, 0.5309, 0.6039], ["F", "2e", 0.9814, 0.25, 0.5711]], "relaxed_in": "r²SCAN", "starting_structure": "a calculated one from the Materials Project"}, "ground_state": {"method": "r²SCAN", "program": "dft", "energy_above_hull_meV_per_atom": 0, "band_gap_eV": 4.81, "magnetic_order": "none"}, "notes_on_the_results": {"notes": ["In r²SCAN the conduction-band bottom lies elsewhere, at the zone-boundary point k = (0.5, 0, −0.5). G₀W₀ puts the band there 0.25 eV above its own bottom.", "On 18 k-points, with the screening and the empty bands cut off at 100 eV, G₀W₀'s gap is an unconverged 7.65 eV between the two states that form the edges with the basis correction, but before the bands mix. Extrapolating the mesh, from 9 and 18 points, changes that by +0.01 eV. The DFT code's own correction for the incomplete basis, taken from two further runs on that finer mesh, one without it and one with it and with the program's own choice of bands and screening cutoff, changes it by +0.44 eV. The self-energy's off-diagonal terms, which let the bands mix, are from one more run on that mesh, with more bands, and change the gap by −0.14 eV. An edge lies between the mesh's points, where the correction is interpolated. The numerical error is about ±0.28 eV, mostly from the basis. The basis's share of that error isn't measured for this crystal, but is taken as 40% of the correction, and at least 0.25 eV. That of the mixing is taken as 1% of the gap.", "Leaving out phonons usually makes so wide a gap wider than the real one, but G₀W₀ itself can fall short here, and the two errors then partly cancel: against measured gaps with the phonons' narrowing removed, G₀W₀ from r²SCAN (with an extrapolated basis) was 0.3 eV too narrow in MgO and 0.9 in LiF.", "r²SCAN can mix the empty f levels of La with the d levels, which the off-diagonal terms can undo.", "The weights Z, the gaps between the same states and any remark on the bands' order are for the states before they mix.", "The compact f levels of La converge very slowly with the basis in GW, so where they form a band edge, the gap rests on the DFT code's correction for that basis, and may be off by a few tenths of an eV.", "The quasiparticle equation is linearised, but for the off-diagonal terms' effect, which is the difference between its roots with and without them. The weights Z are from the runs without the basis correction.", "The DFT code gives the quasiparticle levels and their correction for the basis, and our own scripts extrapolate them in k-points and interpolate them onto a denser mesh of k-points."]}, "run_times": {"this_property": ["G₀W₀@r²SCAN quasiparticle energies with their ground state (32 atoms, 9 k-points, 1,096 bands, 100 eV screening cutoff): 28 s on 16 vCPUs (AMD EPYC).", "G₀W₀@r²SCAN quasiparticle energies with their ground state (32 atoms, 18 k-points, 1,096 bands, 100 eV screening cutoff): 33 s on 60 vCPUs (Intel Xeon).", "r²SCAN single point with band energies (32 atoms, 24 k-points, bands at 8 k-points): 10 s on 16 vCPUs (AMD EPYC).", "r²SCAN single point with band energies (32 atoms, 24 k-points, bands at 1 k-point): 16 s on 4 vCPUs (AMD EPYC).", "G₀W₀@r²SCAN quasiparticle energies without the basis correction, with their ground state (32 atoms, 18 k-points, 1,096 bands, 100 eV screening cutoff): 3.7 min on 4 vCPUs (Intel Xeon).", "G₀W₀@r²SCAN quasiparticle energies with the basis correction, with their ground state (32 atoms, 18 k-points, 705 bands, 100 eV screening cutoff): 3.9 min on 4 vCPUs (Intel Xeon).", "G₀W₀@r²SCAN quasiparticle energies with the basis correction and off-diagonal terms, with their ground state (32 atoms, 18 k-points, 953 bands, 100 eV screening cutoff): 18 min on 4 vCPUs (Intel Xeon).", "r²SCAN+SOC single point with band energies (32 atoms, 24 k-points, with a search for the band edges over many further k-points): 35 s on 16 vCPUs (AMD EPYC).", "Together these used 2.6 vCPU-hours."]}}